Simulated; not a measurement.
{"formula": "SrYPuO6", "space_group": "P-31c", "property": "relaxed structure and formation energy", "method": {"name": "r²SCAN", "program": "dft", "known_error": "On compounds of Pa to Cm in our tests, with or without rVV10, it missed over 50 measured formation enthalpies by 0.07 to 0.08 eV per atom and 147 volumes by 2.2% on average."}, "notes": ["A learned potential took the relaxation's first steps, and DFT finished it. No distortion of lower symmetry was looked for, except any that an order of spins or orbitals brings, so the crystal may be unstable against one.", "The values with spin–orbit coupling rest on a further run, with no atom moved and the spins started along c. All the others leave it out. With Pa to Cm we haven't tested the coupling's effect on the formation energy against measurement, and it can differ much between functionals and between programs.", "The hull is built from a list of measured and predicted phases of these elements, in the same method. Most of those were relaxed by a learned potential and then loosely by DFT, which in a few left the potential's cell as it was.", "In our tests the cohesive energies of 22 transition metals missed by 0.4 eV per atom on average, and a compound carries its elements' errors in proportion.", "In our tests the cohesive energies of Th to Cm missed by up to 1 eV per atom.", "The density takes Pu's mass number as 244.", "Our list of phases has no other structure of this formula, so none was compared.", "A partly filled 5f shell has several states in r²SCAN, and a calculation can end in one that is up to 0.1 eV per atom above the lowest, with another gap and another ranking of the magnetic orders.", "The moments on plutonium are the spins alone, without the orbital moment, which opposes the spin and is usually as large or larger. The real moments on plutonium, and their order, may be quite different, or they may vanish.", "Plutonium has no stable isotope, so this crystal is radioactive.", "With spin–orbit coupling a gap in r²SCAN is usually too narrow, so it needn't be nearer the real one than the gap without.", "r²SCAN can choose the wrong magnetic order, or give one to a crystal that really has none."], "caution": "Some of these results are doubtful; see the notes after them.", "structure": {"cell": {"a": 5.77, "c": 10.027}, "sites": [["Sr", "2b", 0, 0, 0], ["Y", "2c", "1/3", "2/3", 0.25], ["Pu", "2d", "2/3", "1/3", 0.25], ["O", "12i", 0.0335, 0.3833, 0.6424]], "relaxed_in": "r²SCAN", "before_relaxation": {"source": "a calculated one from the Alexandria database", "space_group": "P-31c", "cell": {"a": 5.809, "c": 10.218}, "sites": [["Sr", "2b", 0, 0, 0], ["Y", "2c", "1/3", "2/3", 0.25], ["Pu", "2d", "2/3", "1/3", 0.25], ["O", "12i", 0.0334, 0.3828, 0.6431]]}}, "values": {"formation_energy_eV_per_atom": -3.029, "energy_above_hull_meV_per_atom": 67, "cohesive_energy_eV_per_atom": 5.94, "band_gap_eV": 2.09, "gap_is_direct": false, "least_direct_gap_eV": 2.12, "density_g_per_cm3": 5.93, "volume_Å3_per_atom": 16.06, "magnetic_order": "ferromagnetic", "kind_of_order_is_decided_in_this_method": false, "net_moment_μB_per_formula_unit": 1.0, "formation_energy_with_spin_orbit_eV_per_atom": -3.102, "band_gap_with_spin_orbit_eV": 1.63, "dimensions_of_bonding": 3, "is_polar": false, "nearest_neighbours_Å": {"Pu–O": 2.0, "Y–O": 2.26, "Sr–O": 2.56}, "neighbours": {"Sr": "6 O at 2.56 Å [SrO₆ octahedron]", "Y": "6 O at 2.26 Å [YO₆ octahedron, angles 72 to 99°]", "Pu": "6 O at 2.00 Å [PuO₆ octahedron, angles 83 to 94°]", "O": "1 Pu at 2.00 Å, 1 Y at 2.26 Å and 1 Sr at 2.56 Å"}, "shortest_distances_of_other_pairs_Å": {"Y–Pu": 3.33}, "lowest_mixture_of_other_formulas": [{"formula": "SrPuO4", "space_group": "Pbcm", "share_of_atoms": 0.444, "formation_energy_eV_per_atom": -3.02, "structure_is_by_analogy": true}, {"formula": "Y6PuO12", "space_group": "R-3", "share_of_atoms": 0.352, "formation_energy_eV_per_atom": -3.687, "structure_is_by_analogy": true}, {"formula": "Sr2PuO5", "space_group": "P2_1/c", "share_of_atoms": 0.148, "formation_energy_eV_per_atom": -3.071, "structure_is_by_analogy": true}, {"formula": "O2", "space_group": "C2/m", "share_of_atoms": 0.056, "formation_energy_eV_per_atom": -0.028, "structure_is_from": "the Materials Project"}], "energy_above_that_mixture_meV_per_atom": 67}, "notes_on_the_results": {"notes": ["The lowest orders that were compared lie within 1 meV per magnetic atom of each other, so in this method the crystal would order only below about 10 K, if at all, unless other pairs of spins couple more strongly.", "Through its 6 O, Sr shares corners with 6 Y and 6 Pu. Through its 6 O, Y shares edges with 3 Pu, and corners with 6 Sr. Through its 6 O, Pu shares edges with 3 Y, and corners with 6 Sr.", "The formation energy is relative to fcc Sr (ferromagnetic in r²SCAN, unlike the real metal; the moments lower that metal by about 8 meV per Sr atom), hcp Y (ferromagnetic in r²SCAN, unlike the real metal; the moments lower that metal by about 40 meV per Y atom), distorted δ-Pu (not its usual form, antiferromagnetic in r²SCAN, unlike the real metal) and O₂ molecules.", "The magnetic order is undecided, since the lowest states are too close to rank with confidence.", "The gap depends on the order: in r²SCAN and on the same k-points, another state, with opposed spins and no net moment, has a gap that is 0.09 eV wider.", "The band gap is indirect, from Γ to M. Both edges of the gap belong to the majority spin. The least direct gap within one spin lies at Γ. r²SCAN puts the filled 5f levels of plutonium too high and the empty ones too low, so the real gap may be much wider than r²SCAN's, as it was by 1.5 to 2 eV in our tests of three dioxides."]}, "run_times": {"relaxation_and_ground_state": ["The learned potential PET-OMat, first guess at the structure, which DFT may not use (18 atoms): 10 s on 4 vCPUs (AMD EPYC).", "r²SCAN single point, 5 runs (18 atoms): from 10 s (48 k-points, light settings) to 62 s (48 k-points, spin-polarised) on 4 vCPUs (Intel Xeon), summing to 2.7 min.", "r²SCAN single point, 12 runs (spin-polarised): from 12 s (18 atoms, 196 k-points) to 2.8 min (36 atoms, 32 k-points, light settings) on 16 vCPUs, summing to 9.6 min.", "r²SCAN relaxation (18 atoms, 48 k-points, spin-polarised, 5 steps): 46 s on 16 vCPUs (Intel Xeon).", "r²SCAN single point with band energies, 3 runs (18 atoms, 196 k-points, spin-polarised): from 25 s (bands at 40 k-points) to 34 s (bands at 12 k-points) on 16 vCPUs (Intel Xeon), summing to 89 s.", "r²SCAN single point with band energies (18 atoms, 32 k-points, bands at 13 k-points, spin-polarised): 47 s on 4 vCPUs (Intel Xeon).", "r²SCAN+SOC single point with band energies, 2 runs (18 atoms, 32 k-points): 2.3 min (bands at 13 k-points) and 6.4 min (with a search for the band edges over many further k-points) on 16 vCPUs (Intel Xeon).", "Together these used 5.7 vCPU-hours."]}}